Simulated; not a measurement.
{"formula": "GaAlSe3", "space_group": "Cc", "property": "lattice thermal conductivity", "of": {"temperature_K": 300}, "method": {"name": "the phonons' Boltzmann equation with three-phonon, four-phonon and isotope scattering, and wave-like tunnelling between branches, on forces from r²SCAN+rVV10", "program": "The DFT code, phono3py 4.13 and FourPhonon 1.3, with our own scripts for the force constants", "known_error": "In our test of r²SCAN near 300 K on 44 crystals that are bonded in three dimensions, it lay typically 13% above single crystals' measured values and 50% above polycrystals', and one in ten was off by a factor of 2."}, "notes": ["Ga and Al are ordered here on sites with like surroundings, over which a real sample may mix them at random. The conductivity is the ordered model's. Scattering by disorder is left out, so the disordered alloy's may be several times lower, above all where it mixes unlike masses.", "The conductivity is a mean over directions, for the perfect lattice as it is at 0 K, whether or not that survives to this temperature.", "The force constants were fitted to the forces in 142 randomly displaced supercells, with Born charges found by perturbation theory with r²SCAN.", "The strongest bonds set the cubic forces' share, which says little of a loosely held atom.", "The carriers' medians are weighted by the heat that each mode carries, and that of the free path needn't be the product of the other two. These medians follow whichever modes still carry the heat, so more scattering can raise them.", "Branches are counted from the lowest at each wavevector.", "The phonons' mesh has 810 wavevectors, and a listed mode's share of the heat is that of all its equivalent wavevectors together. The modes nearest Γ also stand for the longer waves that the mesh misses, so their shares, and those of the lowest frequencies, depend on the mesh.", "Tunnelling between branches is in the conductivity, and is left out of the shares of the heat and of the medians.", "The grains' walls are taken to scatter every phonon. The values by axis within one grain include tunnelling.", "An element's sites are numbered in the order in which the structure lists them.", "Wavevectors q are in the reciprocal axes of the conventional cell. After ≡ comes the shortest equivalent one.", "The remaining notes are on the crystal's structure and ground state.", "The gap in r²SCAN+rVV10 is typically 20 to 30% too narrow, by our tests."], "structure": {"cell": {"a": 6.671, "b": 11.716, "c": 6.65, "beta": 108.49}, "sites": [["Ga", "4a", 0, 0.2474, 0], ["Al", "4a", 0.0306, 0.4149, 0.5039], ["Se", "4a", 0.3705, 0.0779, 0.6206], ["Se", "4a", 0.3886, 0.2572, 0.1124], ["Se", "4a", 0.3965, 0.4163, 0.6419]], "relaxed_in": "r²SCAN+rVV10", "starting_structure": "a calculated one, made by putting other elements into a structure from the Materials Project or the Crystallography Open Database and relaxing it with the learned potential PET-OMat"}, "values": {"conductivity_W_per_m_K": 6.2, "conductivity_by_axis_W_per_m_K": {"a": 6.3, "b": 5.1, "c": 7.3}, "principal_conductivities_W_per_m_K": [5.1, 6.1, 7.3], "isotopically_pure_conductivity_W_per_m_K": 6.3, "conductivity_in_100_nm_grains_W_per_m_K": 3.3, "conductivity_by_axis_within_one_100_nm_grain_W_per_m_K": {"a": 3.4, "b": 2.6, "c": 4.0}, "frequency_below_which_heat_is_carried_in_100_nm_grains_cm-1": {"50%": 49, "90%": 102}, "percent_of_heat_by_the_lowest_three_branches_in_100_nm_grains": 72, "lattice_thermal_diffusivity_mm2_per_s": 4.0, "isochoric_heat_capacity_MJ_per_m3_K": 1.54, "heat_carriers": {"median_free_path_nm": 88, "median_speed_km_per_s": 2.2, "median_lifetime_ps": 37, "percent_of_heat_capacity_that_carries_half_the_heat": 1.1}, "frequency_below_which_heat_is_carried_cm-1": {"50%": 39, "90%": 83}, "percent_of_heat_by_frequency_cm-1": {"0 to 20": 13, "20 to 40": 39, "40 to 60": 30, "60 to 80": 8, "80 to 100": 5, "100 to 120": 2, "over 120": 4}, "percent_of_heat_by_branch": {"1": 35, "2": 27, "3": 22, "4": 2, "5": 2, "6": 1, "7 to 30": 10}, "modes_that_carry_the_most_heat": [{"branch": 1, "at": "q = (0, 1/5, 1/9)", "equivalent_wavevectors": 4, "frequency_cm-1": 17, "speed_km_per_s": 2.6, "lifetime_ps": 140, "percent_of_heat": 2.0}, {"branch": 3, "at": "q = (0, 1/5, 1/9)", "equivalent_wavevectors": 4, "frequency_cm-1": 33, "speed_km_per_s": 3.9, "lifetime_ps": 56, "percent_of_heat": 1.8}, {"branch": 3, "at": "q = (0, 1/5, 0)", "equivalent_wavevectors": 2, "frequency_cm-1": 22, "speed_km_per_s": 3.6, "lifetime_ps": 110, "percent_of_heat": 1.8}, {"branch": 3, "at": "q = (1/9, 1/5, 0)", "equivalent_wavevectors": 4, "frequency_cm-1": 31, "speed_km_per_s": 3.7, "lifetime_ps": 57, "percent_of_heat": 1.6}, {"branch": 3, "at": "q = (0, 0, 1/9)", "equivalent_wavevectors": 2, "frequency_cm-1": 28, "speed_km_per_s": 4.6, "lifetime_ps": 61, "percent_of_heat": 1.6}, {"branch": 1, "at": "q = (1/9, 1/5, 0)", "equivalent_wavevectors": 4, "frequency_cm-1": 17, "speed_km_per_s": 2.7, "lifetime_ps": 100, "percent_of_heat": 1.6}, {"branch": 3, "at": "q = (1/9, 0, −1/9)", "equivalent_wavevectors": 2, "frequency_cm-1": 25, "speed_km_per_s": 3.8, "lifetime_ps": 86, "percent_of_heat": 1.5}, {"branch": 3, "at": "q = (1/9, 0, 0)", "equivalent_wavevectors": 2, "frequency_cm-1": 26, "speed_km_per_s": 4.2, "lifetime_ps": 69, "percent_of_heat": 1.5}], "heat_capacity_weighted_anharmonic_linewidth_percent_of_frequency": 0.89, "cubic_forces_at_classical_thermal_displacements_percent_of_harmonic": 17, "four_phonon_percent_of_heat_carrying_phonons_scattering": 8, "tunnelling_percent_of_conductivity": 1}, "ground_state": {"method": "r²SCAN+rVV10", "program": "dft", "energy_above_hull_meV_per_atom": 5, "magnetic_order": "none"}, "notes_on_the_results": {"notes": ["The direction of the lowest principal value lies along b.", "The conductivity would be 10% higher without four-phonon scattering, and unchanged in the relaxation-time approximation.", "Our own correction for the longest sound waves, which phono3py's mesh samples poorly, gives 12% of the conductivity.", "By the fitted force constants, the lowest optical mode at Γ is 59 cm⁻¹, moving the atoms mostly along a, with 72% of its kinetic energy on Se (40% on Se3 and 18% on Se1) and 23% on Ga; and the lowest mode of the waves that double the cell, at the zone-boundary point q = (1, 0, 0) ≡ (0, 1, 0), is 42 cm⁻¹, with 63% of its kinetic energy on Se (31% on Se2 and 18% on Se3) and 32% on Ga. A mode can be low because its atoms are heavy, so these shares needn't show which atom is held most loosely.", "A separate calculation of its harmonic spectrum, by frozen waves, found no imaginary mode at its own wavevectors."]}, "run_times": {"this_property": ["Drawing of randomly displaced supercells: 1 s on 4 vCPUs (AMD EPYC).", "r²SCAN+rVV10 single point, 144 runs: from 7 s (30 atoms, 12 k-points) to 34 s (50 atoms, 12 k-points) on 16 vCPUs, summing to 33 min.", "r²SCAN+rVV10 single point, 2 runs (30 atoms, 2×2×2 k-mesh): 22 to 23 s each on 4 vCPUs (AMD EPYC).", "r²SCAN DFPT permittivity and Born charges with their ground state (10 atoms, 4×4×4 k-mesh, further k-points of its own for the field's response): 48 s on 16 vCPUs (AMD EPYC).", "phono3py and FourPhonon, phonon Boltzmann transport with three-phonon scattering and randomly sampled four-phonon processes, after a fit of force constants to given forces (10 atoms, 810 three-phonon q-points): 7.0 min on 16 vCPUs (AMD EPYC).", "Together these used 11 vCPU-hours."]}}